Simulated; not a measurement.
{"formula": "La3SnTe2", "space_group": "C2/c", "property": "electric field gradients and quadrupole couplings", "method": {"name": "r²SCAN+rVV10", "program": "dft", "known_error": "In our tests on 74 crystals, 83 quadrupole couplings of various elements lay typically 10% from the measured ones, and within 25% four times in five, though small ones can be far off."}, "notes": ["The gradients are for atoms at rest. Vzz is the tensor's principal value of largest size. A coupling is the size of eQVzz/h, for the isotope's tabulated quadrupole moment Q (Stone, IAEA, INDC(NDS)-0833, 2021). A site's number counts its element's sites in the structure's order.", "Spin–orbit coupling is left out, which can move the gradients at and beside Sn and Te. In our tests it moved some heavy elements' by next to nothing, and Bi's in Bi₂Se₃ by over half."], "caution": "Some of these results are doubtful; see the notes after them.", "values": {"sites": {"La1": {"Vzz_1e21_V_per_m2": -9.07, "asymmetry": 0.01, "Vzz_axis": "towards a neighbouring Sn", "isotope": "139La", "quadrupole_coupling_size_MHz": 45.2, "highest_NQR_line_MHz": 9.68}, "La2": {"Vzz_1e21_V_per_m2": 4.03, "asymmetry": 0.16, "Vzz_axis": "towards a neighbouring Te", "isotope": "139La", "quadrupole_coupling_size_MHz": 20.1, "highest_NQR_line_MHz": 4.29}, "Sn": {"Vzz_1e21_V_per_m2": -2.06, "asymmetry": 0.06}, "Te1": {"Vzz_1e21_V_per_m2": -1.63, "asymmetry": 0.8}, "Te2": {"Vzz_1e21_V_per_m2": 3.4, "asymmetry": 0.42}}}, "structure": {"cell": {"a": 7.981, "b": 13.811, "c": 7.972, "beta": 109.62}, "sites": [["La", "4c", 0.25, 0.25, 0], ["La", "8f", 0.2405, 0.0802, 0.4989], ["Sn", "4e", 0, 0.914, 0.25], ["Te", "4e", 0, 0.2525, 0.25], ["Te", "4e", 0, 0.5828, 0.25]], "relaxed_in": "r²SCAN+rVV10", "starting_structure": "a calculated one from the Alexandria database"}, "ground_state": {"method": "r²SCAN+rVV10", "program": "dft", "energy_above_hull_meV_per_atom": 0, "magnetic_order": "none"}, "notes_on_the_results": {"notes": ["At Sn, Te1 and Te2, a coarser mesh of k-points may change the gradient by up to a quarter, or by 0.04 × 10²¹ V/m² where it is small.", "Where the asymmetry is near 1, Vzz's sign and axis say little."]}, "run_times": {"this_property": ["r²SCAN+rVV10 single point with electric field gradients, 2 runs (12 atoms): 23 s (240 k-points) and 42 s (8×8×8 k-mesh) on 16 vCPUs (AMD EPYC)."]}}